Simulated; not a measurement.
{"formula": "La2FeSn2", "space_group": "C2/m", "property": "relaxed structure and formation energy", "method": {"name": "r²SCAN", "program": "dft", "known_error": "On magnetic metals in our tests, it missed measured formation enthalpies by 0.08 eV per atom and volumes by 2% on average. Its competing phases and elements may have used any of our builds. Put on one zero, their energies agreed within 0.13 meV per atom in nine of ten, but about one magnetic run in fifty ended in another state."}, "notes": ["The values with spin–orbit coupling rest on a further run, with no atom moved and the spins started along c. All the others leave it out.", "The hull is built from a list of measured and predicted phases of these elements, in the same method. Most of those were relaxed by a learned potential and then loosely by DFT, which in a few left the potential's cell as it was.", "In our tests the cohesive energies of 22 transition metals missed by 0.4 eV per atom on average, and a compound carries its elements' errors in proportion.", "The states at the Fermi level are averaged over about 0.1 eV.", "A label such as La1 counts that element's sites, in the structure's order.", "The formation energy is relative to double hcp La, ferromagnetic bcc Fe and grey Sn.", "Our list of phases has no other structure of this formula, so none was compared.", "r²SCAN puts the magnetic metals Cr, Fe and Co too low in energy beside many of their compounds, so one that has been made can seem unstable, most of all where that element is among its competing phases. In our tests, the formation energies of CoSb, Co₂P, Zr₂Co, HfCo₂, FeGe, FeSi and Cr₃Si lay about 0.1 to 0.2 eV per atom above measured ones, but those of Pt's alloys with Cr or Fe (CrPt₃, FePt, FePt₃ and Fe₃Pt) lay about as far below. r²SCAN puts grey tin, the reference for Sn, about 0.1 eV per atom too far below white tin, the metal (against the real difference in Mehl et al., arXiv:2010.07168). So a metal's formation energy can be about 0.1 eV too high for each Sn atom, as our fit to measured intermetallics also finds, with a wide scatter. That changes its energy above the hull only where elemental Sn is a competing phase.", "r²SCAN can give a metal moments that are too large, or that the real one lacks, and can choose the wrong order."], "caution": "Some of these results are doubtful; see the notes after them.", "values": {"formation_energy_eV_per_atom": -0.59, "energy_above_hull_meV_per_atom": 146, "cohesive_energy_eV_per_atom": 4.4, "band_gap_eV": 0.0, "states_at_fermi_level_per_eV_per_atom": 0.47, "unenhanced_sommerfeld_coefficient_mJ_per_K2_per_mol_of_atoms": 1.1, "density_g_per_cm3": 6.82, "volume_Å3_per_atom": 27.79, "magnetic_order": "antiferromagnetic", "kind_of_order_is_decided_in_this_method": true, "net_moment_μB_per_formula_unit": 0.0, "formation_energy_with_spin_orbit_eV_per_atom": -0.593, "band_gap_with_spin_orbit_eV": 0.0, "states_at_fermi_level_with_spin_orbit_per_eV_per_atom": 0.47, "dimensions_of_bonding": 3, "is_polar": false, "nearest_neighbours_Å": {"Fe–Sn": 2.67, "La–Sn": 3.27}, "neighbours": {"La1": "7 Sn at 3.27 to 3.66 Å, 4 Fe (2 at 3.40, 1 at 3.45 and 1 at 3.49 Å) and 4 La (1 at 3.82, 2 at 4.08 and 1 at 4.18 Å)", "La2": "6 Sn at 3.29 to 3.47 Å, 2 Fe at 3.69 Å and 6 La (1 at 3.87, 4 at 4.08 and 1 at 4.18 Å)", "Fe": "4 Sn (2 at 2.67, 1 at 2.75 and 1 at 2.76 Å), 6 La at 3.40 to 3.69 Å and 2 Fe at 3.64 Å", "Sn1": "3 Fe (2 at 2.67 and 1 at 2.75 Å), 1 Sn at 3.27 Å and 6 La at 3.29 to 3.66 Å", "Sn2": "1 Fe at 2.76 Å, 1 Sn at 3.06 Å and 7 La at 3.27 to 3.47 Å"}, "lowest_mixture_of_other_formulas": [{"formula": "LaSn", "space_group": "Cmcm", "share_of_atoms": 0.8, "formation_energy_eV_per_atom": -0.919, "structure_is_from": "the Materials Project"}, {"formula": "Fe", "share_of_atoms": 0.2}], "energy_above_that_mixture_meV_per_atom": 146}, "structure": {"cell": {"a": 11.818, "b": 4.696, "c": 11.425, "beta": 118.77}, "sites": [["La", "4i", 0.0022, 0, 0.1684], ["La", "4i", 0.1865, 0, 0.6024], ["Fe", "4i", 0.2796, 0, 0.1333], ["Sn", "4i", 0.3424, 0, 0.9311], ["Sn", "4i", 0.4915, 0, 0.6293]], "relaxed_in": "r²SCAN", "before_relaxation": {"source": "a guess, made by putting other elements into a structure that a learned potential had relaxed, and scaling its cell", "space_group": "C2/m", "cell": {"a": 11.963, "b": 4.608, "c": 11.339, "beta": 119.91}, "sites": [["La", "4i", 0.0011, 0, 0.1734], ["La", "4i", 0.1855, 0, 0.6077], ["Fe", "4i", 0.2791, 0, 0.1213], ["Sn", "4i", 0.3396, 0, 0.929], ["Sn", "4i", 0.4997, 0, 0.6283]]}}, "notes_on_the_results": {"notes": ["DFT reaches this structure both by itself and after a learned potential has taken the relaxation's first steps. No distortion of lower symmetry was looked for, except any that an order of spins or orbitals brings, so the crystal may be unstable against one.", "Against the structure on which the magnetic orders were first compared, the lowest one's relaxation strains the crystal by up to 1.1% and shifts atoms by up to 0.09 Å."]}, "run_times": {"relaxation_and_ground_state": ["The learned potential PET-OMat, first guess at the structure, which DFT may not use (10 atoms): 8 s on 4 vCPUs (AMD EPYC).", "r²SCAN single point, 4 runs (10 atoms): from 15 s (128 k-points, light settings) to 35 s (40 k-points, spin-polarised) on 4 vCPUs (AMD EPYC), summing to 92 s.", "r²SCAN single point, 37 runs (spin-polarised): from 16 s (10 atoms, 128 k-points, light settings) to 2.0 min (20 atoms, 192 k-points) on 16 vCPUs (AMD EPYC), summing to 21 min.", "r²SCAN relaxation, 6 runs (spin-polarised): from 29 s (10 atoms, 72 k-points, 6 steps) to 74 s (20 atoms, 80 k-points, 6 steps) on 16 vCPUs (AMD EPYC), summing to 5.5 min.", "r²SCAN single point (20 atoms, 81 k-points, spin-polarised, light settings): 4.6 min on 16 vCPUs (AMD EPYC).", "r²SCAN single point with band energies (20 atoms, 256 k-points, bands at 125 k-points, spin-polarised): 2.9 min on 16 vCPUs (AMD EPYC).", "r²SCAN single point with density of states (20 atoms, 54 k-points, 432-point k-mesh for the density of states, spin-polarised): 68 s on 16 vCPUs (AMD EPYC).", "r²SCAN+SOC single point with density of states (20 atoms, 54 k-points, 432-point k-mesh for the density of states): 5.5 min on 16 vCPUs (AMD EPYC).", "Together these used 11 vCPU-hours."]}}